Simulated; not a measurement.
{"series": "Ir(Me-amd)* → Ir* + Me-amd* (Me-amd is N,N'-dimethylacetamidinate, C4H9N2), on the clean faces of conductors", "what_changes": "the face", "about": "These values are gathered from the members' own records, and the series may have further members that aren't given here. A pair of members is compared in the methods that have both. The methods disagree on it if two put it in opposite orders, each by more than any stated margin, and it's otherwise too close to tell if one is within that margin. Signs are counted likewise. A percentage is null where the mean size is within the margin. Agreement between methods doesn't show that they're right.", "quantities": [{"quantity": "the reaction's energy, in eV", "methods_and_checks": ["Plane-wave PAW DFT. rev-vdW-DF2 made the structures and vibrations, from starts that learned potentials proposed, and r²SCAN+rVV10, optB88-vdW and RPBE are single points on those structures. optB88-vdW is close kin to rev-vdW-DF2, so their agreement shows little, and RPBE has no dispersion, so it binds large fragments too weakly. A star marks what is adsorbed. Each fragment is alone in its cell on a clean face, where a film that grows is crowded and rough. Energies are electronic, with no zero-point energy unless they say so. Against 9 binding energies of H, O and small molecules on Ru, Rh and Ir, derived from measurements, the mean absolute error was 0.33 eV (29% of the mean size) in rev-vdW-DF2, 0.49 (43%) in r²SCAN+rVV10, 0.33 (29%) in optB88-vdW and 0.29 (25%) in RPBE. In rev-vdW-DF2, all of them were too strong. RPBE's error is mostly that of NH₃ and two alkanes, which it binds too weakly or not at all. In rev-vdW-DF2, 7 differences between them of over 0.2 eV (0.61 on average) were 25% off, and 100% had the right sign. So rev-vdW-DF2 missed our pass mark (0.2 eV and 25%, with differences under 50% off and 85% right in sign). Trends between faces are barely tested. No measured case had a halogen, a precursor or a large ligand, or was on Mo or a compound. In all 26 whole reactions that were checked against tabulated enthalpies (of metal halides, carbonyls and RuO₄), all four methods put the way from the gaseous precursor to the film too far uphill, by a mean 1.6 to 1.9 eV a molecule (47% to 57% of the mean size). Their spread doesn't show this error, and how it's shared among the steps is unknown."], "members": [{"member": "Ir(111)", "rev-vdW-DF2": 0.26, "r²SCAN+rVV10": 0.22, "optB88-vdW": 0.27, "RPBE": 0.82}, {"member": "IrAl(110)", "rev-vdW-DF2": 0.13, "r²SCAN+rVV10": 0.09, "optB88-vdW": 0.16, "RPBE": 0.58}, {"member": "IrSi(011)", "rev-vdW-DF2": 0.34, "r²SCAN+rVV10": 0.4, "optB88-vdW": 0.27, "RPBE": 0.21}], "agreement": {"margin": 0.05, "all methods but RPBE": {"on_each_member's_sign": {"agree": 3, "disagree": 0}, "on_each_pair's_order": {"agree": 2, "disagree": 0, "too_close_to_tell": 1}}, "all methods": {"on_each_member's_sign": {"agree": 3, "disagree": 0}, "on_each_pair's_order": {"agree": 1, "disagree": 2}}, "r²SCAN+rVV10 against rev-vdW-DF2": {"on_each_member's_sign": {"agree": 3, "disagree": 0}, "on_each_pair's_order": {"agree": 3, "disagree": 0}, "mean_difference": -0.00667, "mean_absolute_difference_as_percent_of_the_mean_size": 19.2, "mean_absolute_difference_in_changes_between_members_as_percent_of_their_mean_size": 47.6}, "optB88-vdW against rev-vdW-DF2": {"on_each_member's_sign": {"agree": 3, "disagree": 0}, "on_each_pair's_order": {"agree": 2, "disagree": 0, "too_close_to_tell": 1}, "mean_difference": -0.01, "mean_absolute_difference_as_percent_of_the_mean_size": 15.1, "mean_absolute_difference_in_changes_between_members_as_percent_of_their_mean_size": 47.6}, "RPBE against rev-vdW-DF2": {"on_each_member's_sign": {"agree": 3, "disagree": 0}, "on_each_pair's_order": {"agree": 1, "disagree": 2}, "mean_difference": 0.293, "mean_absolute_difference_as_percent_of_the_mean_size": 156.2, "mean_absolute_difference_in_changes_between_members_as_percent_of_their_mean_size": 328.6}}}, {"quantity": "the barrier, as the rise from the reactants to the highest of them, the top and the products, in eV", "methods_and_checks": ["Plane-wave PAW DFT. rev-vdW-DF2 made the structures and vibrations, from starts that learned potentials proposed, and r²SCAN+rVV10, optB88-vdW and RPBE are single points on those structures. optB88-vdW is close kin to rev-vdW-DF2, so their agreement shows little, and RPBE has no dispersion, so it binds large fragments too weakly. A star marks what is adsorbed. Each fragment is alone in its cell on a clean face, where a film that grows is crowded and rough. Energies are electronic, with no zero-point energy unless they say so. Against 15 barriers of small molecules on Ru, Rh, Ir and NiAl, derived from measurements (three are those of functionals that match molecular beams, one of them RPBE), the mean absolute error was 0.41 eV (46% of the mean size) in rev-vdW-DF2, 0.50 (55%) in r²SCAN+rVV10, 0.35 (39%) in optB88-vdW and 0.16 (18%) in RPBE. On average rev-vdW-DF2 put the 7 from the gas 0.56 eV (77%) too low, the 5 splittings on the surface 0.29 eV (31%) too low and the 3 recombinations 0.28 eV (22%) too high. In rev-vdW-DF2, 29 differences between them of over 0.2 eV (0.87 on average) were 58% off, and 86% had the right sign. So rev-vdW-DF2 missed our pass mark (0.2 eV and 25%, with differences under 50% off and 85% right in sign). RPBE met it. Trends between faces are barely tested. No measured case had a halogen, a precursor or a large ligand, or was on Mo or a silicide. In all 26 whole reactions that were checked against tabulated enthalpies (of metal halides, carbonyls and RuO₄), all four methods put the way from the gaseous precursor to the film too far uphill, by a mean 1.6 to 1.9 eV a molecule (47% to 57% of the mean size). Their spread doesn't show this error, and how it's shared among the steps is unknown."], "members": [{"member": "Ir(111)", "rev-vdW-DF2": 0.58, "r²SCAN+rVV10": 0.55, "optB88-vdW": 0.55, "RPBE": 1.25}, {"member": "IrAl(110)", "rev-vdW-DF2": 0.42, "r²SCAN+rVV10": 0.36, "optB88-vdW": 0.45, "RPBE": 1.04}, {"member": "IrSi(011)", "rev-vdW-DF2": 0.87, "r²SCAN+rVV10": 1.0, "optB88-vdW": 0.82, "RPBE": 0.98}], "agreement": {"margin": 0.05, "all methods but RPBE": {"on_each_member's_sign": {"agree": 3, "disagree": 0}, "on_each_pair's_order": {"agree": 3, "disagree": 0}}, "all methods": {"on_each_member's_sign": {"agree": 3, "disagree": 0}, "on_each_pair's_order": {"agree": 1, "disagree": 2}}, "r²SCAN+rVV10 against rev-vdW-DF2": {"on_each_member's_sign": {"agree": 3, "disagree": 0}, "on_each_pair's_order": {"agree": 3, "disagree": 0}, "mean_difference": 0.0133, "mean_absolute_difference_as_percent_of_the_mean_size": 11.8, "mean_absolute_difference_in_changes_between_members_as_percent_of_their_mean_size": 42.2}, "optB88-vdW against rev-vdW-DF2": {"on_each_member's_sign": {"agree": 3, "disagree": 0}, "on_each_pair's_order": {"agree": 3, "disagree": 0}, "mean_difference": -0.0167, "mean_absolute_difference_as_percent_of_the_mean_size": 5.9, "mean_absolute_difference_in_changes_between_members_as_percent_of_their_mean_size": 17.8}, "RPBE against rev-vdW-DF2": {"on_each_member's_sign": {"agree": 3, "disagree": 0}, "on_each_pair's_order": {"agree": 1, "disagree": 2}, "mean_difference": 0.467, "mean_absolute_difference_as_percent_of_the_mean_size": 74.9, "mean_absolute_difference_in_changes_between_members_as_percent_of_their_mean_size": 124.4}}}]}